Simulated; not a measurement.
{"subject": "Diffusion of Si in place of Ti, with one Ti vacancy, along the Σ17 (410)[001] symmetric tilt boundary of TiN (rock salt)", "series": ["Vacancies, alone or with a guest, diffusing along the Σ17 (410)[001] symmetric tilt boundary of TiN (rock salt), in which the moving element changes", "Diffusion of Si in place of Ti, with one Ti vacancy, along grain boundaries of TiN (rock salt), in which the boundary changes"], "method": "Plane-wave PAW r²SCAN, at a cutoff of 510 eV, with no spin–orbit coupling, zero-point energy, tunnelling or entropy. The periodic cell has 184 sites and one defect, 8.5 Å from its images. Its size is fixed, as are the atoms at its second boundary, 13.1 Å away. The perfect crystal's cell has 128 sites, and meshes that are about as dense. A learned potential proposed the defect's forms and the hops between them, some of several atoms at once, within about 4.5 Å of the boundary. An optimiser of ours then relaxed on r²SCAN's forces the forms that might be lowest, and the forms and saddles of the lowest routes, aiming at 0.03 eV/Å, on 5 k-points and with a Gaussian smearing of 0.25 eV. Those runs had no spin. It passed by those of the host's hops that the potential, corrected by the case's DFT results, put about 0.3 eV or more under their route's top. For some lesser hop it found only a path that stays under the route's top, and no saddle. Hops in which atoms pass from site to site in a ring round the cell were left out. Each relaxed hop was traced from end to end, in steps that move no atom by more than about 1 Å, so a short one may have no points but its ends and its top. No frequencies were calculated. Each energy is a single point on 29 k-points, with a search for lower electronic states, extrapolated from a smearing of 0.15 eV. There the program solves a few k-points and interpolates to the rest, and the search's trials take a coarser mesh. The other methods are such single points on r²SCAN's deciding structures, on 29 k-points, scaled to their own volume of TiN: PBEsol (480 eV, lengths × 0.9931) and RPBE (480 eV, lengths × 1.01). Lengths, charges and moments are r²SCAN's. A route is a chain of hops that carries Si on without end, at least partly along the named direction, and its migration barrier is its highest point over that defect's lowest form. A guest and its vacancy or extra atom travel together, within about half the cell's width, so routes on which they part are left out. Of the host's atoms only Ti was sent from site to site, so forms and routes with antisites weren't sought, though any that turned up count. They could raise or lower the barrier. Each migration barrier counts from the lowest state in its own cell, so where the boundary binds the mover it can have a higher one than the crystal and still carry more.", "known_errors": "In random cases without a gap, a second search, twice as hard and on another potential, changed the easiest direction's value by 0.03 eV on average (2% of the mean value), and by over 0.1 eV in 4 of 32, and the other direction's by 0.02 eV on average (1% of the mean value), and by over 0.1 eV in 3 of 32. In tests, mostly of metals' grain boundaries, a new search in a cell of about twice the area changed the easiest direction's value by 0.15 eV on average (8% of the mean value), and by over 0.1 eV in 7 of 12, and the other direction's by 0.13 eV on average (6% of the mean value), and by over 0.1 eV in 3 of 11. One ordered boundary or interface at 0 K isn't a real one, which is more disordered and has many routes.", "lab_check": "Too few measurements could be compared to pass or fail our migration barriers in conducting compounds. The mean error of r²SCAN was 1.56 eV for 3 loosely measured activation energies of guests in films of TiN (205% of their size, with all of ours too high). Such measurements disagree widely, and a film may have open gaps between its grains.", "clean_boundary": {"method": "r²SCAN", "crystal": "rock salt", "sigma": 17, "disorientation_deg": 28.07, "energy_J_m2": 2.145, "excess_volume_A": 1.28, "work_of_separation_J_m2": 1.64, "roomiest_hole_radius_A": 2.78, "roomiest_hole_radius_in_the_bulk_A": 1.83, "repeat_in_coincidence_cells": 1, "found_by": "A search of 663 trials on interatomic potentials, ranked by the learned PET-MAD, varied the grains' slide, the boundary's number of atoms and its repeat, at the crystal's composition. r²SCAN relaxed the lowest candidates, and this is the lowest of those that ended soundly, or the simplest that ties with it."}, "in_the_perfect_crystal": [{"defect": "Si in place of Ti, with one Ti vacancy", "searched": {"PET-MAD": {"starts": 20, "forms": 7, "paths": 37}, "r²SCAN": {"forms": 3, "paths": 2}}, "forms": [{"form": "A", "Si": {"neighbours_A": {"N": [1.85, 1.93, 1.97, 1.98, 1.98, 1.98]}, "next_atom_beyond_those_A": 3.0, "Voronoi_volume_A3": 7.4, "from_the_nearest_Ti_site_A": 0.01, "Bader_charge_e": 3.08}, "emptiest_Ti_site_before_it_was_emptied": {"neighbours_A": {"N": [2.12, 2.12, 2.12, 2.12, 2.12, 2.12]}, "next_atom_beyond_those_A": 2.99, "Voronoi_volume_A3": 9.5}, "nearest_atom_to_that_site_now_A": 2.16, "Si_to_that_A": 4.23, "over_the_lowest_form_eV": {"r²SCAN": 0.0}}, {"form": "B", "Si": {"neighbours_A": {"N": [1.86, 1.86, 1.95, 1.95, 2.11, 2.14]}, "next_atom_beyond_those_A": 2.9, "Voronoi_volume_A3": 7.7, "from_the_nearest_Ti_site_A": 0.18, "Bader_charge_e": 3.04}, "emptiest_Ti_site_before_it_was_emptied": {"neighbours_A": {"N": [2.12, 2.12, 2.12, 2.12, 2.12, 2.12]}, "next_atom_beyond_those_A": 2.99, "Voronoi_volume_A3": 9.5}, "nearest_atom_to_that_site_now_A": 2.17, "Si_to_that_A": 2.82, "over_the_lowest_form_eV": {"r²SCAN": 0.41}}], "main_hops": [{"hop": 1, "between_forms": ["B", "B"], "atoms_that_move_A": [["Ti", 2.9]], "Ti_at_the_top": {"neighbours_A": {"N": [1.83, 1.94, 2.07, 2.07]}, "next_atom_beyond_those_A": 2.4, "Voronoi_volume_A3": 10.8, "Bader_charge_e": 1.82}, "top_over_its_two_ends_eV": {"r²SCAN": [3.29, 3.29]}, "top_over_the_lowest_form_eV": {"r²SCAN": 3.7}}], "lowest_route_in_any_direction": {"hops_in_a_repeat": 5, "repeat_A": 3.0, "highest_hop": 1, "migration_barrier_eV": {"r²SCAN": 3.7, "PBEsol": 3.97, "RPBE": 3.32}}}], "at_the_boundary": [{"defect": "Si in place of Ti, with one Ti vacancy", "searched": {"PET-MAD": {"starts": 165, "forms": 188, "paths": 1627}, "r²SCAN": {"forms": 48, "paths": 26, "further_tops_looked_at": 7}}, "forms": [{"form": "A", "Si": {"height_A": 0.99, "neighbours_A": {"N": [1.77, 1.78, 1.78, 1.84]}, "next_atom_beyond_those_A": 2.43, "Voronoi_volume_A3": 8.8, "from_the_nearest_Ti_site_A": 0.25, "Bader_charge_e": 3.11}, "emptiest_Ti_site_before_it_was_emptied": {"height_A": 3.49, "neighbours_A": {"N": [2.11, 2.12, 2.12, 2.13, 2.14, 2.26]}, "next_atom_beyond_those_A": 2.83, "Voronoi_volume_A3": 9.8}, "nearest_atom_to_that_site_now_A": 2.13, "Si_to_that_A": 2.77, "over_the_lowest_form_eV": {"r²SCAN": 0.0}}, {"form": "B", "Si": {"height_A": 0.98, "neighbours_A": {"N": [1.75, 1.78, 1.8, 1.81]}, "next_atom_beyond_those_A": 2.49, "Voronoi_volume_A3": 9.0, "from_the_nearest_Ti_site_A": 0.27, "Bader_charge_e": 3.09}, "emptiest_Ti_site_before_it_was_emptied": {"height_A": 3.49, "neighbours_A": {"N": [2.11, 2.12, 2.12, 2.13, 2.14, 2.26]}, "next_atom_beyond_those_A": 2.83, "Voronoi_volume_A3": 9.8}, "nearest_atom_to_that_site_now_A": 2.14, "Si_to_that_A": 4.86, "over_the_lowest_form_eV": {"r²SCAN": 0.11}}, {"form": "C", "Si": {"height_A": 0.97, "neighbours_A": {"N": [1.74, 1.75, 1.77, 1.84]}, "next_atom_beyond_those_A": 2.67, "Voronoi_volume_A3": 8.9, "from_the_nearest_Ti_site_A": 0.43, "Bader_charge_e": 3.12}, "emptiest_Ti_site_before_it_was_emptied": {"height_A": 1.51, "neighbours_A": {"N": [2.02, 2.03, 2.13, 2.13, 2.15]}, "next_atom_beyond_those_A": 2.82, "Voronoi_volume_A3": 10.6}, "nearest_atom_to_that_site_now_A": 2.12, "Si_to_that_A": 2.52, "over_the_lowest_form_eV": {"r²SCAN": 0.52}}, {"form": "D", "Si": {"height_A": 1.72, "neighbours_A": {"N": [1.79, 1.79, 1.79, 1.81]}, "next_atom_beyond_those_A": 2.4, "Voronoi_volume_A3": 8.6, "from_the_nearest_Ti_site_A": 0.25, "Bader_charge_e": 3.07}, "emptiest_Ti_site_before_it_was_emptied": {"height_A": 1.51, "neighbours_A": {"N": [2.02, 2.03, 2.13, 2.13, 2.15]}, "next_atom_beyond_those_A": 2.82, "Voronoi_volume_A3": 10.6}, "nearest_atom_to_that_site_now_A": 2.06, "Si_to_that_A": 4.24, "over_the_lowest_form_eV": {"r²SCAN": 0.61}}, {"form": "E", "Si": {"height_A": 0.61, "neighbours_A": {"N": [1.77, 1.87]}, "next_atom_beyond_those_A": 2.81, "Voronoi_volume_A3": 19.2, "from_the_nearest_Ti_site_A": 2.63, "Bader_charge_e": 0.93}, "emptiest_Ti_site_before_it_was_emptied": {"height_A": 1.51, "neighbours_A": {"N": [2.02, 2.03, 2.13, 2.13, 2.15]}, "next_atom_beyond_those_A": 2.82, "Voronoi_volume_A3": 10.6}, "nearest_atom_to_that_site_now_A": 2.08, "Si_to_that_A": 4.18, "over_the_lowest_form_eV": {"r²SCAN": 1.11}}, {"form": "F", "Si": {"height_A": 1.66, "neighbours_A": {"N": [1.74, 1.76, 1.82, 1.83]}, "next_atom_beyond_those_A": 2.65, "Voronoi_volume_A3": 8.8, "from_the_nearest_Ti_site_A": 0.39, "Bader_charge_e": 3.07}, "emptiest_Ti_site_before_it_was_emptied": {"height_A": 0.98, "neighbours_A": {"N": [1.95, 1.96, 2.09, 2.12, 2.12]}, "next_atom_beyond_those_A": 2.83, "Voronoi_volume_A3": 11.3}, "nearest_atom_to_that_site_now_A": 1.98, "Si_to_that_A": 2.66, "over_the_lowest_form_eV": {"r²SCAN": 1.3}}, {"form": "G", "Si": {"height_A": 1.73, "neighbours_A": {"N": [1.76, 1.76, 1.82, 1.83]}, "next_atom_beyond_those_A": 2.64, "Voronoi_volume_A3": 9.0, "from_the_nearest_Ti_site_A": 0.41, "Bader_charge_e": 3.06}, "emptiest_Ti_site_before_it_was_emptied": {"height_A": 2.05, "neighbours_A": {"N": [1.98, 2.06, 2.1, 2.12, 2.12]}, "next_atom_beyond_those_A": 2.92, "Voronoi_volume_A3": 12.3}, "nearest_atom_to_that_site_now_A": 2.11, "Si_to_that_A": 2.64, "over_the_lowest_form_eV": {"r²SCAN": 1.38}}, {"form": "H", "Si": {"height_A": 0.2, "neighbours_A": {"N": [1.79, 1.95]}, "next_atom_beyond_those_A": 2.48, "Voronoi_volume_A3": 18.1, "from_the_nearest_Ti_site_A": 2.1, "Bader_charge_e": 0.85}, "emptiest_Ti_site_before_it_was_emptied": {"height_A": 1.51, "neighbours_A": {"N": [2.02, 2.03, 2.13, 2.13, 2.15]}, "next_atom_beyond_those_A": 2.82, "Voronoi_volume_A3": 10.6}, "nearest_atom_to_that_site_now_A": 1.92, "Si_to_that_A": 4.13, "host_atoms_well_off_their_sites": 1, "over_the_lowest_form_eV": {"r²SCAN": 2.18}}], "main_hops": [{"hop": 1, "between_forms": ["one that isn't listed", "E"], "atoms_that_move_A": [["Ti", 1.51], ["Si", 1.31]], "Si_at_the_top": {"height_A": 0.2, "neighbours_A": {"N": [1.79, 1.93]}, "next_atom_beyond_those_A": 2.49, "Voronoi_volume_A3": 18.1, "Bader_charge_e": 0.87}, "top_over_the_lowest_form_eV": {"r²SCAN": 2.5}}, {"hop": 2, "between_forms": ["C", "F"], "atoms_that_move_A": [["Si", 2.27]], "Si_at_the_top": {"height_A": 1.73, "neighbours_A": {"N": [1.66, 1.67, 1.83]}, "next_atom_beyond_those_A": 2.15, "Voronoi_volume_A3": 9.5, "Bader_charge_e": 3.0}, "top_over_its_two_ends_eV": {"r²SCAN": [2.03, 1.26]}, "top_over_the_lowest_form_eV": {"r²SCAN": 2.55}}, {"hop": 3, "between_forms": ["H", "E"], "atoms_that_move_A": [["Ti", 1.53], ["Si", 1.39]], "Si_at_the_top": {"height_A": 0.2, "neighbours_A": {"N": [1.79, 1.92]}, "next_atom_beyond_those_A": 2.49, "Voronoi_volume_A3": 18.1, "Bader_charge_e": 0.88}, "top_over_its_two_ends_eV": {"r²SCAN": [0.39, 1.46]}, "top_over_the_lowest_form_eV": {"r²SCAN": 2.56}}, {"hop": 4, "between_forms": ["D", "G"], "atoms_that_move_A": [["Ti", 2.69]], "Ti_at_the_top": {"height_A": 2.04, "neighbours_A": {"N": [1.88, 2.0, 2.09, 2.29], "Ti": [2.48, 2.52]}, "next_atom_beyond_those_A": 3.08, "Voronoi_volume_A3": 13.7, "Bader_charge_e": 1.75}, "top_over_its_two_ends_eV": {"r²SCAN": [3.11, 2.34]}, "top_over_the_lowest_form_eV": {"r²SCAN": 3.72}}], "lowest_route_along_[001]": {"hops_in_a_repeat": 12, "repeat_A": {"[001]": 4.23, "[1-40]": 0.0}, "highest_hop": 3, "migration_barrier_eV": {"r²SCAN": 2.56, "PBEsol": 2.98, "RPBE": 2.48}}, "lowest_route_along_[1-40]": {"hops_in_a_repeat": 19, "repeat_A": {"[001]": 2.12, "[1-40]": 8.72}, "highest_hop": 4, "migration_barrier_eV": {"r²SCAN": 3.72, "PBEsol": 3.86, "RPBE": 3.39}}}], "result": {"in the perfect crystal": {"migration_barrier_eV": {"r²SCAN": 3.7, "PBEsol": 3.97, "RPBE": 3.32}}, "along [001]": {"migration_barrier_eV": {"r²SCAN": 2.56, "PBEsol": 2.98, "RPBE": 2.48}}, "along [1-40]": {"migration_barrier_eV": {"r²SCAN": 3.72, "PBEsol": 3.86, "RPBE": 3.39}}, "segregation_energy_eV_negative_if_bound": {"r²SCAN": -1.1, "PBEsol": -0.9, "RPBE": -0.95}, "easiest_top_over_the_lowest_state_in_the_perfect_crystal_eV": {"r²SCAN": 1.46, "PBEsol": 2.08, "RPBE": 1.53}, "easiest_direction_less_the_perfect_crystal_eV": {"r²SCAN": -1.14, "PBEsol": -0.98, "RPBE": -0.84}, "agreement": "The methods agree on the sign. In r²SCAN, PBEsol and RPBE the migration barrier is lower along the boundary. They span 0.30 eV, or 26% of the largest.", "with_the_segregation_energy_counted": {"about": "That difference plus the segregation energy is the change in the activation energy of the flux that this defect carries, while it's dilute and in equilibrium with the perfect crystal. A strongly bound one soon fills its sites, and then gains less. Another defect may carry more.", "easiest_direction_less_the_perfect_crystal_eV": {"r²SCAN": -2.24, "PBEsol": -1.89, "RPBE": -1.79}, "agreement": "The methods agree on the sign. In r²SCAN, PBEsol and RPBE that flux has a lower activation energy along the boundary. They span 0.45 eV, or 20% of the largest."}, "log10_rates": {"about": "The common logarithm of (kT/h) exp(−E/kT), per second, with that migration barrier as E. The prefactor is assumed, and entropies and correlation are left out, so it may be off by a few powers of ten. It's for a defect that is already there.", "at_100_C": {"easiest direction": {"r²SCAN": -21.7, "PBEsol": -27.4, "RPBE": -20.6, "spread": 6.8}, "perfect crystal": {"r²SCAN": -37.1, "PBEsol": -40.7, "RPBE": -31.9, "spread": 8.8}}, "at_400_C": {"easiest direction": {"r²SCAN": -6.0, "PBEsol": -9.2, "RPBE": -5.4, "spread": 3.8}, "perfect crystal": {"r²SCAN": -14.6, "PBEsol": -16.6, "RPBE": -11.7, "spread": 4.9}}}}, "structures": {"of": "Si in place of Ti, with one Ti vacancy, at the boundary, relaxed in r²SCAN", "cell_A": [[8.4644, 0.0, 0.0], [2.1161, 8.7249, 0.0], [0.0, 0.0, 26.163]], "boundary_at_z_A": 13.08, "symbols": "N N N N N N N N N N N N Ti Ti Ti Ti Ti Ti Ti Ti N N N N N N N N N N N N N N N N N N N N N N N N N N N N N N N N N N N N N N N N N N N N N N N N N N N N N N N N N N N N N N N N N N N N N N N N N N N N N N N N Ti Ti Ti Ti Ti Ti Ti Ti Ti Ti Ti Ti Ti Ti Ti Ti Ti Ti Ti Ti Ti Ti Ti Ti Ti Ti Ti Ti Ti Ti Ti Ti Ti Ti Ti Ti Ti Ti Ti Ti Ti Ti Ti Ti Ti Ti Ti Ti Ti Ti Ti Ti Ti Ti Ti Ti Ti Ti Ti Ti Ti Ti Ti Ti Ti Ti Ti Ti Ti Ti Ti Ti Ti Ti Ti Ti Ti Ti Ti Ti Ti Ti Si", "lowest_form_A": [[1.06, 5.06, 0.97], [3.17, 2.99, 1.31], [1.06, 0.97, 1.86], [3.17, 0.97, 24.3], [1.06, 2.99, 24.85], [-1.06, 5.06, 25.19], [5.29, 5.06, 0.97], [7.41, 2.99, 1.31], [5.29, 0.97, 1.86], [7.41, 0.97, 24.3], [5.29, 2.99, 24.85], [3.17, 5.06, 25.19], [-1.06, 4.93, 0.98], [1.06, 2.97, 1.51], [3.17, 2.97, 24.66], [1.06, 4.93, 25.18], [3.17, 4.93, 0.98], [5.29, 2.97, 1.51], [7.41, 2.97, 24.66], [5.29, 4.93, 25.18], [1.06, 7.73, 2.46], [-1.06, 5.68, 2.94], [1.06, 3.59, 3.43], [3.18, 1.54, 3.99], [-1.06, 8.22, 4.52], [1.06, 6.17, 5.02], [3.17, 4.12, 5.55], [1.06, 2.08, 6.08], [3.17, 0.01, 6.57], [-1.05, 6.67, 7.06], [1.06, 4.61, 7.52], [3.16, 2.58, 8.11], [1.06, 0.54, 8.62], [1.06, 7.25, 9.12], [-1.08, 5.14, 9.69], [1.04, 3.0, 10.6], [3.18, 1.01, 10.67], [-1.04, 7.74, 11.22], [1.07, 5.7, 12.0], [3.1, 3.75, 12.1], [1.04, 3.64, 13.83], [-1.08, 5.72, 14.37], [1.05, 7.75, 14.89], [1.05, 0.99, 15.48], [3.16, 3.04, 15.98], [1.05, 5.12, 16.45], [-1.06, 7.18, 17.02], [3.17, 0.5, 17.56], [1.05, 2.56, 18.04], [-1.06, 4.61, 18.59], [1.06, 6.65, 19.1], [1.06, -0.01, 19.6], [3.17, 2.06, 20.1], [1.06, 4.1, 20.61], [-1.06, 6.16, 21.14], [1.06, 8.21, 21.65], [1.06, 1.53, 22.18], [3.17, 3.59, 22.72], [1.06, 5.67, 23.23], [-1.06, 7.72, 23.71], [5.29, 7.73, 2.46], [3.18, 5.68, 2.94], [5.29, 3.6, 3.45], [7.4, 1.54, 3.99], [3.17, 8.22, 4.52], [5.29, 6.17, 5.03], [7.41, 4.12, 5.54], [5.29, 2.07, 6.06], [7.41, 0.01, 6.57], [3.17, 6.67, 7.06], [5.29, 4.63, 7.57], [7.42, 2.6, 8.12], [5.29, 0.52, 8.61], [5.3, 7.21, 9.14], [3.2, 5.16, 9.67], [5.28, 3.07, 10.18], [7.4, 0.99, 10.67], [3.16, 7.76, 11.23], [5.28, 5.75, 11.76], [7.31, 3.71, 12.1], [5.27, 3.65, 14.03], [3.18, 5.72, 14.4], [5.29, 7.75, 14.92], [5.28, 0.99, 15.49], [7.41, 3.04, 15.96], [5.29, 5.13, 16.5], [3.17, 7.18, 17.02], [7.4, 0.5, 17.55], [5.29, 2.55, 18.07], [3.17, 4.61, 18.59], [5.29, 6.66, 19.1], [5.29, -0.01, 19.6], [7.4, 2.06, 20.1], [5.29, 4.1, 20.62], [3.17, 6.16, 21.14], [5.29, 8.21, 21.65], [5.29, 1.53, 22.18], [7.4, 3.59, 22.72], [5.29, 5.67, 23.23], [3.17, 7.72, 23.71], [3.18, 1.02, 2.06], [-1.06, 7.8, 2.56], [1.06, 5.72, 2.88], [3.18, 3.61, 3.48], [1.06, 1.55, 4.02], [1.06, 8.2, 4.56], [-1.06, 6.14, 4.99], [1.06, 4.12, 5.45], [3.18, 2.08, 6.04], [1.05, 0.0, 6.6], [1.06, 6.64, 7.16], [-1.0, 4.64, 7.69], [1.06, 2.64, 8.05], [3.16, 0.55, 8.57], [-1.0, 7.14, 9.12], [3.18, 3.03, 10.19], [1.05, 0.93, 10.58], [1.05, 7.68, 11.03], [-1.06, 5.73, 11.57], [3.22, 3.79, 14.08], [1.05, 5.76, 14.45], [-1.07, 7.69, 15.1], [3.17, 0.92, 15.6], [1.05, 2.99, 15.88], [-1.04, 5.1, 16.53], [1.05, 7.15, 17.03], [1.05, 0.53, 17.58], [3.17, 2.58, 18.02], [1.05, 4.61, 18.51], [-1.06, 6.66, 19.05], [3.17, -0.0, 19.6], [1.06, 2.04, 20.15], [3.17, 4.1, 20.68], [1.06, 6.14, 21.17], [-1.06, 8.19, 21.61], [3.17, 1.54, 22.16], [1.06, 3.61, 22.66], [-1.06, 5.72, 23.28], [1.06, 7.79, 23.6], [1.06, 1.02, 24.11], [7.4, 1.03, 2.06], [3.18, 7.8, 2.56], [5.29, 5.72, 2.88], [7.4, 3.61, 3.48], [5.29, 1.55, 4.0], [5.29, 8.2, 4.56], [3.17, 6.14, 4.99], [5.29, 4.12, 5.5], [7.4, 2.08, 6.02], [5.3, 0.01, 6.57], [5.3, 6.67, 7.12], [3.12, 4.65, 7.68], [5.29, 2.63, 8.14], [7.42, 0.59, 8.57], [3.12, 7.16, 9.11], [5.28, 5.13, 9.6], [7.4, 3.06, 10.26], [5.29, 0.92, 10.55], [5.3, 7.71, 11.04], [3.2, 5.79, 11.54], [5.26, 3.83, 12.09], [7.36, 3.79, 14.02], [5.29, 5.75, 14.58], [3.17, 7.69, 15.1], [7.4, 0.92, 15.6], [5.29, 3.0, 15.95], [3.14, 5.11, 16.54], [5.28, 7.17, 17.05], [5.29, 0.52, 17.59], [7.41, 2.58, 18.02], [5.29, 4.61, 18.53], [3.17, 6.66, 19.05], [7.4, -0.0, 19.6], [5.29, 2.04, 20.15], [7.41, 4.09, 20.68], [5.29, 6.14, 21.17], [3.17, 8.19, 21.61], [7.41, 1.54, 22.16], [5.29, 3.61, 22.66], [3.17, 5.72, 23.28], [5.29, 7.79, 23.6], [5.29, 1.02, 24.11], [1.27, 3.94, 12.09]], "top_of_the_easiest_route_A": [[1.06, 5.06, 0.97], [3.17, 2.99, 1.31], [1.06, 0.97, 1.86], [3.17, 0.97, 24.3], [1.06, 2.99, 24.85], [-1.06, 5.06, 25.19], [5.29, 5.06, 0.97], [7.41, 2.99, 1.31], [5.29, 0.97, 1.86], [7.41, 0.97, 24.3], [5.29, 2.99, 24.85], [3.17, 5.06, 25.19], [-1.06, 4.93, 0.98], [1.06, 2.97, 1.51], [3.17, 2.97, 24.66], [1.06, 4.93, 25.18], [3.17, 4.93, 0.98], [5.29, 2.97, 1.51], [7.41, 2.97, 24.66], [5.29, 4.93, 25.18], [1.07, 7.72, 2.44], [-1.05, 5.67, 2.94], [1.07, 3.58, 3.44], [3.19, 1.52, 3.97], [-1.04, 8.2, 4.51], [1.08, 6.15, 5.02], [3.2, 4.1, 5.54], [1.09, 2.05, 6.04], [3.21, -0.02, 6.56], [-1.02, 6.65, 7.07], [1.1, 4.6, 7.58], [3.21, 2.55, 8.09], [1.1, 0.5, 8.6], [1.11, 7.17, 9.15], [-0.99, 5.1, 9.72], [1.11, 3.03, 10.1], [3.22, 0.99, 10.68], [-0.98, 7.71, 11.26], [1.19, 5.71, 11.78], [3.3, 3.7, 12.11], [0.82, 3.31, 13.99], [-1.17, 5.81, 14.39], [1.01, 7.85, 15.04], [1.01, 1.02, 15.54], [3.1, 3.09, 15.9], [1.01, 5.12, 16.56], [-1.1, 7.23, 17.01], [3.13, 0.54, 17.55], [1.02, 2.58, 18.08], [-1.1, 4.64, 18.6], [1.02, 6.69, 19.09], [1.02, 0.01, 19.6], [3.14, 2.08, 20.11], [1.03, 4.12, 20.65], [-1.08, 6.18, 21.14], [1.04, 8.22, 21.65], [1.04, 1.54, 22.19], [3.16, 3.6, 22.72], [1.05, 5.68, 23.23], [-1.07, 7.73, 23.71], [5.3, 7.72, 2.45], [3.19, 5.67, 2.93], [5.3, 3.58, 3.44], [7.42, 1.52, 3.97], [3.2, 8.2, 4.5], [5.32, 6.15, 5.02], [7.44, 4.1, 5.55], [5.32, 2.05, 6.06], [7.44, -0.01, 6.56], [3.21, 6.65, 7.05], [5.33, 4.6, 7.57], [7.45, 2.55, 8.1], [5.33, 0.49, 8.61], [5.34, 7.18, 9.15], [3.23, 5.12, 9.64], [5.33, 3.04, 10.2], [7.41, 0.98, 10.62], [3.24, 7.75, 11.21], [5.35, 5.71, 11.78], [7.4, 3.52, 12.18], [5.35, 3.76, 14.08], [3.19, 5.85, 14.36], [5.24, 7.79, 14.94], [5.24, 1.05, 15.48], [7.34, 3.13, 16.03], [5.23, 5.19, 16.48], [3.12, 7.21, 17.0], [7.36, 0.55, 17.54], [5.24, 2.59, 18.06], [3.13, 4.64, 18.57], [5.25, 6.69, 19.1], [5.26, 0.02, 19.59], [7.37, 2.08, 20.11], [5.26, 4.13, 20.62], [3.15, 6.17, 21.14], [5.27, 8.22, 21.64], [5.27, 1.54, 22.18], [7.39, 3.6, 22.72], [5.28, 5.68, 23.23], [3.16, 7.73, 23.71], [3.18, 1.02, 2.05], [-1.05, 7.79, 2.56], [1.07, 5.71, 2.88], [3.19, 3.6, 3.49], [1.08, 1.54, 4.01], [1.08, 8.18, 4.55], [-1.04, 6.13, 4.99], [1.08, 4.1, 5.47], [3.22, 2.04, 6.01], [1.09, -0.02, 6.54], [1.09, 6.66, 7.11], [-1.0, 4.6, 7.64], [1.11, 2.54, 8.07], [3.19, 0.52, 8.58], [-1.0, 7.14, 9.13], [1.11, 5.03, 9.7], [3.18, 3.0, 10.26], [1.09, 0.98, 10.65], [1.12, 7.7, 11.07], [-0.84, 5.7, 11.69], [2.34, 4.31, 13.58], [-1.04, 7.72, 15.09], [3.13, 1.0, 15.62], [1.04, 3.06, 16.0], [-1.02, 5.18, 16.55], [1.01, 7.16, 16.99], [0.97, 0.55, 17.58], [3.13, 2.62, 18.05], [1.02, 4.62, 18.61], [-1.09, 6.69, 19.03], [3.14, 0.02, 19.58], [1.03, 2.06, 20.14], [3.15, 4.12, 20.67], [1.03, 6.16, 21.18], [-1.08, 8.2, 21.61], [3.16, 1.55, 22.16], [1.04, 3.62, 22.67], [-1.07, 5.72, 23.29], [1.05, 7.8, 23.6], [1.06, 1.03, 24.11], [7.41, 1.02, 2.05], [3.19, 7.79, 2.56], [5.3, 5.71, 2.88], [7.42, 3.61, 3.49], [5.31, 1.54, 4.0], [5.31, 8.18, 4.54], [3.2, 6.13, 4.99], [5.32, 4.1, 5.49], [7.42, 2.04, 6.01], [5.32, -0.02, 6.56], [5.33, 6.65, 7.12], [3.2, 4.61, 7.64], [5.32, 2.58, 8.13], [7.47, 0.52, 8.57], [3.22, 7.19, 9.1], [5.37, 5.09, 9.63], [7.49, 3.02, 10.23], [5.34, 0.91, 10.54], [5.36, 7.69, 11.06], [3.2, 5.78, 11.52], [5.29, 3.82, 12.17], [7.33, 3.91, 14.14], [5.2, 5.8, 14.55], [3.05, 7.75, 15.1], [7.35, 1.04, 15.5], [5.18, 3.08, 15.92], [3.04, 5.12, 16.48], [5.24, 7.21, 17.03], [5.28, 0.56, 17.57], [7.35, 2.63, 18.04], [5.24, 4.66, 18.52], [3.13, 6.69, 19.03], [7.37, 0.02, 19.63], [5.25, 2.08, 20.14], [7.37, 4.12, 20.68], [5.26, 6.16, 21.17], [3.15, 8.2, 21.61], [7.39, 1.55, 22.16], [5.27, 3.62, 22.67], [3.16, 5.72, 23.29], [5.28, 7.8, 23.6], [5.28, 1.03, 24.11], [0.06, 2.13, 12.88]]}, "run_times": ["search for forms and paths on the learned potential PET-MAD (183 atoms): 7,197 s on 16 vCPUs (AMD EPYC).", "r²SCAN relaxations of forms, paths and saddles in the DFT code, 18 runs (183 atoms): 16 to 190 s each on one H100.", "force constants on the learned potential PET-MAD, from which DFT's optimiser starts, 17 runs (183 atoms): 56 to 369 s each on 8 vCPUs (AMD EPYC, Intel Xeon).", "search for forms and paths on the learned potential PET-MAD, 13 runs (127 to 183 atoms): 2 to 2,895 s each on 8 vCPUs (AMD EPYC, Intel Xeon).", "r²SCAN single point, with a search for lower electronic states, in the DFT code, 12 runs (183 to 184 atoms): 52 to 68 s each on one H100.", "r²SCAN single point, with a search for lower electronic states, in the DFT code, 5 runs (127 to 183 atoms): 266 to 1,997 s each on 16 vCPUs (AMD EPYC, Intel Xeon Platinum 8488C).", "PBEsol stresses of the perfect crystal, for its lattice, in the DFT code (2 atoms): 5 s on 16 vCPUs (AMD EPYC).", "PBEsol single point, with a search for lower electronic states, in the DFT code, 4 runs (183 to 184 atoms): 27 to 43 s each on one H100.", "RPBE stresses of the perfect crystal, for its lattice, in the DFT code (2 atoms): 5 s on 16 vCPUs (AMD EPYC).", "RPBE single point, with a search for lower electronic states, in the DFT code, 4 runs (183 to 184 atoms): 28 to 35 s each on one H100.", "r²SCAN relaxations of forms, paths and saddles in the DFT code, 6 runs (127 atoms): 320 to 1,824 s each on 8 vCPUs (AMD EPYC).", "PBEsol single point, with a search for lower electronic states, in the DFT code, 2 runs (127 atoms): 20 to 23 s each on one H200.", "RPBE single point, with a search for lower electronic states, in the DFT code, 2 runs (127 atoms): 18 to 23 s each on one H200.", "PBEsol single point, with a search for lower electronic states, in the DFT code (128 atoms): 151 s on 16 vCPUs (AMD EPYC).", "RPBE single point, with a search for lower electronic states, in the DFT code (128 atoms): 141 s on 16 vCPUs (AMD EPYC)."]}